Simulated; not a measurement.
{"formula": "K5V3Br12", "space_group": "P-62m", "property": "relaxed structure and formation energy", "method": {"name": "r²SCAN+U+rVV10 (U = 1 eV on V)", "program": "dft", "known_error": "On oxides and halides with a U in our tests, it missed measured formation enthalpies by 0.03 eV per atom and volumes by 2% on average. Its competing phases and elements may have used any of our builds. Put on one zero, their energies agreed within 0.13 meV per atom in nine of ten, but about one magnetic run in fifty ended in another state."}, "notes": ["A learned potential took the relaxation's first steps, and DFT finished it. No distortion of lower symmetry was looked for, except any that an order of spins or orbitals brings, so the crystal may be unstable against one.", "The hull is built from a list of measured and predicted phases of these elements, in the same method. Most of those were relaxed by a learned potential and then loosely by DFT, which in a few left the potential's cell as it was.", "The energies of the metals with a U, and of O₂, F₂ and Cl₂, each have a shift that is fitted to measured formation enthalpies.", "The states at the Fermi level are averaged over about 0.1 eV.", "A label such as K1 counts that element's sites, in the structure's order.", "The formation energy is relative to bcc K, V's fitted energy and solid Br₂.", "Our list of phases has no other structure of this formula, so none was compared.", "r²SCAN+U+rVV10 can choose the wrong magnetic order, or give one to a crystal that really has none."], "caution": "Some of these results are doubtful; see the notes after them.", "values": {"formation_energy_eV_per_atom": -1.564, "energy_above_hull_meV_per_atom": 8, "band_gap_eV": 0.0, "states_at_fermi_level_per_eV_per_atom": 0.41, "unenhanced_sommerfeld_coefficient_mJ_per_K2_per_mol_of_atoms": 0.96, "density_g_per_cm3": 3.66, "volume_Å3_per_atom": 29.66, "magnetic_order": "ferromagnetic", "kind_of_order_is_decided_in_this_method": false, "net_moment_μB_per_formula_unit": 8.0, "dimensions_of_bonding": 3, "is_polar": false, "nearest_neighbours_Å": {"V–Br": 2.6, "K–Br": 3.2}, "neighbours": {"K1": "9 Br (6 at 3.24 and 3 at 3.81 Å)", "K2": "7 Br (4 at 3.20, 2 at 3.27 and 1 at 3.33 Å)", "V": "6 Br (2 at 2.60, 2 at 2.65 and 2 at 2.69 Å) [VBr₆ octahedron, angles 83 to 98°]", "Br1": "2 V at 2.65 Å (98° apart) and 3 K (1 at 3.33 and 2 at 3.81 Å)", "Br2": "2 V at 2.69 Å (97° apart) and 2 K at 3.27 Å", "Br3": "1 V at 2.60 Å and 4 K (2 at 3.20 and 2 at 3.24 Å)"}, "lowest_mixture_of_other_formulas": [{"formula": "K3VBr6", "space_group": "R-3c", "share_of_atoms": 0.5, "formation_energy_eV_per_atom": -1.616, "structure_is_by_analogy": true}, {"formula": "KVBr3", "space_group": "Pnma", "share_of_atoms": 0.5, "formation_energy_eV_per_atom": -1.528, "structure_is_by_analogy": true}], "energy_above_that_mixture_meV_per_atom": 8}, "structure": {"cell": {"a": 13.069, "c": 4.01}, "sites": [["K", "2c", "1/3", "2/3", 0], ["K", "3f", 0.2833, 0, 0], ["V", "3g", 0.6708, 0, 0.5], ["Br", "3f", 0.5381, 0, 0], ["Br", "3f", 0.8076, 0, 0], ["Br", "6k", 0.2122, 0.442, 0.5]], "relaxed_in": "r²SCAN+U+rVV10 (U = 1 eV on V)", "before_relaxation": {"source": "a guess, made by putting other elements into another crystal's structure, and relaxing or resizing it with learned potentials", "space_group": "P-62m", "cell": {"a": 13.278, "c": 4.051}, "sites": [["K", "2c", "1/3", "2/3", 0], ["K", "3f", 0.2879, 0, 0], ["V", "3g", 0.6722, 0, 0.5], ["Br", "3f", 0.5407, 0, 0], ["Br", "3f", 0.8052, 0, 0], ["Br", "6k", 0.2144, 0.442, 0.5]]}}, "notes_on_the_results": {"notes": ["Through its 6 Br, V shares edges with 2 V. That count leaves out K.", "The relaxed crystal is itself among the listed phases, one built by analogy with a form of K₅V₃Cl₁₂.", "The magnetic order is undecided, since the lowest states are too close to rank with confidence.", "Occupations of the d shells' natural orbitals, out of 1 for each spin, with U = 1 eV on V: V, majority 0.99 × 2, 0.72, 0.23, 0.19 and minority 0.16, 0.14, 0.04 × 2, 0.03.", "The electrons with a U may settle in several states, and this is the lowest that a search found in this cell.", "The crystal comes out as a metal with its U, which suits insulators: a U favours moments, and an order of charges or orbitals that would open a gap can be missed."]}, "run_times": {"relaxation_and_ground_state": ["The learned potential PET-OMat, first guess at the structure, which DFT may not use (20 atoms): 7 s on 4 vCPUs (Intel Xeon).", "r²SCAN+U+rVV10 single point, 5 runs (20 atoms): from 26 s (20 k-points, spin-polarised, light settings) to 57 s (72 k-points, light settings) on 4 vCPUs (Intel Xeon), summing to 3.6 min.", "r²SCAN+U+rVV10 single point, 12 runs (spin-polarised): from 12 s (20 atoms, 72 k-points, light settings) to 2.1 min (40 atoms, 96 k-points) on 16 vCPUs, summing to 8.7 min.", "r²SCAN+U+rVV10 search for the lowest filling of the orbitals, 2 runs (20 atoms, 16 k-points, spin-polarised, light settings): 38 s to 4.6 min each on 4 vCPUs (Intel Xeon).", "r²SCAN+U+rVV10 relaxation, 2 runs (spin-polarised): 38 s (40 atoms, 45 k-points, 4 steps) and 40 s (20 atoms, 81 k-points, 5 steps) on 16 vCPUs (Intel Xeon).", "r²SCAN+U+rVV10 single point with band energies, 2 runs (20 atoms, 192 k-points, spin-polarised): 36 s (bands at 13 k-points) and 82 s (bands at 65 k-points) on 16 vCPUs (Intel Xeon).", "Together these used 3.8 vCPU-hours."]}}